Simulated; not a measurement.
{"formula": "MnCu2Zn6", "space_group": "C2/m", "property": "Bader charges", "method": {"name": "r²SCAN, with Bader's analysis of the density", "program": "our DFT code", "known_error": "In our tests on over 100 crystals, our DFT code's and VASP's mean charges of an element differed by 0.01 e in the median, and by about 0.3 e at most, in perchlorates, where our DFT code's match a calculation with all the electrons."}, "notes": ["Sites are numbered by element in the order of the structure's list, and are given only where an element's atoms differ by 0.05 e or more.", "A Bader charge is not an oxidation state: in a salt it's usually smaller, and in an alloy it also counts how the atoms share the space.", "Our own script averages the atoms' charges, and gives any maximum of the density on a bond between two like atoms of a non-metal or metalloid to those atoms.", "Electrons between the atoms, as in an electride, count as an atom's unless the density has a maximum there.", "The remaining notes are on the crystal's structure and ground state.", "r²SCAN can give a metal moments that are too large, or that the real one lacks, and can choose the wrong order."], "caution": "The crystal's structure or ground state is in some doubt; see the notes after the results.", "structure": {"cell": {"a": 11.185, "b": 3.79, "c": 5.973, "beta": 108.3}, "sites": [["Mn", "2a", 0, 0, 0], ["Cu", "4i", 0.4425, 0, 0.6663], ["Zn", "4i", 0.1064, 0, 0.6583], ["Zn", "4i", 0.2201, 0, 0.3368], ["Zn", "4i", 0.3353, 0, 1.0039]], "relaxed_in": "r²SCAN", "starting_structure": "a calculated one from the Alexandria database"}, "values": {"mean_charges_e": {"Mn": 0.51, "Cu": -0.24, "Zn": -0.01}, "charges_of_unlike_sites_e": {"Zn1": 0.03, "Zn2": -0.01, "Zn3": -0.04}, "mean_basin_volumes_Å3": {"Mn": 12.2, "Cu": 13.4, "Zn": 13.5}}, "ground_state": {"method": "r²SCAN", "program": "our DFT code", "energy_above_hull_meV_per_atom": 64, "magnetic_order": "antiferromagnetic"}, "notes_on_the_results": {"notes": ["The remaining notes are on the crystal's structure and ground state.", "The crystal's relaxation moved far from the starting structure."]}, "run_times": {"this_property": ["Our DFT code, r²SCAN single point with Bader charges (18 atoms, 432 k-points, spin-polarised): 3.4 min on 16 vCPUs (Intel Xeon)."]}}